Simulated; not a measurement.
{"formula": "Sc2Co3Si", "space_group": "P6_3/mmc", "property": "magnetic ground state among collinear orders", "method": {"name": "r²SCAN", "program": "dft", "known_error": "On metals of V to Ni other than oxides and halides in our tests, it told rightly whether a magnet has a net moment or is an antiferromagnet in 82 of 96, made strong magnets' net moments 14% too large on average, and gave moments to 13 of 22 that have no magnetic order."}, "notes": ["The moments are spins alone, and a site's is that within a sphere whose radius is about 0.4 of its atom's shortest bond.", "r²SCAN puts the magnetic metals Cr, Fe and Co too low in energy beside many of their compounds, so one that has been made can seem unstable, most of all where that element is among its competing phases.", "r²SCAN can give a metal moments that are too large, or that the real one lacks, and can choose the wrong order."], "caution": "Some of these results are doubtful; see the notes after them.", "values": {"magnetic_order": "antiferromagnetic", "kind_of_order_is_decided_in_this_method": true, "net_moment_μB_per_formula_unit": 0.0, "site_moments_μB": {"Sc": [0.15, -0.15], "Co": [1.44, -1.44]}, "list_of_orders": [{"order": "the ground state's order (spins opposed in none of the Co–Co pairs at 2.38 Å, none at 2.53 Å and half at 4.26 Å)", "energy_meV_per_magnetic_atom": -5.8}, {"order": "spins opposed in none of the Co–Co pairs at 2.38 Å, none at 2.53 Å and 1/4 at 4.26 Å", "energy_meV_per_magnetic_atom": -3.7}, {"order": "parallel spins", "energy_meV_per_magnetic_atom": 0}, {"order": "spins opposed in none of the Co–Co pairs at 2.38 Å, 2/3 at 2.53 Å and half at 4.26 Å", "energy_meV_per_magnetic_atom": 48}]}, "structure": {"cell": {"a": 4.911, "c": 7.949}, "sites": [["Sc", "4f", "1/3", "2/3", 0.0668], ["Co", "6h", 0.8282, 0.6564, 0.25], ["Si", "2a", 0, 0, 0]], "relaxed_in": "r²SCAN", "starting_structure": "a calculated one from the Materials Project"}, "ground_state": {"method": "r²SCAN", "program": "dft", "energy_above_hull_meV_per_atom": 15}, "notes_on_the_results": {"notes": ["By their coarse meshes of k-points, the list's energies can be several meV off.", "Spins are parallel out to 2.53 Å, and opposed in all of the Co–Co pairs at 4.23 Å and in none at 4.25 Å. The spins form alternating (001) layers, 4.0 Å apart.", "This is the lowest state found from 21 collinear starts. The list's distances and energies, per Co, are from rougher runs with fewer k-points, on the structure relaxed from parallel spins. With the two compared states relaxed and with the full k-points, this state lies 6.2 meV per Co below parallel spins. The list leaves out further states, from +67 up."]}}